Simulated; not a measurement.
{"formula": "Ni2Pt3Cu3", "space_group": "Immm", "property": "altermagnetism and spin splitting", "method": {"name": "r²SCAN", "program": "dft", "known_error": "Its classing of a given order agreed with a second analysis for all 137 antiferromagnets in our tests, so it is as sure as the calculated order and structure."}, "notes": ["The values leave out spin–orbit coupling.", "The remaining notes are on the crystal's structure and ground state.", "r²SCAN can give a metal moments that are too large, or that the real one lacks, and can choose the wrong order."], "values": {"is_altermagnet": false, "largest_spin_moment_within_a_sphere_μB": 0.85}, "structure": {"cell": {"a": 3.633, "b": 3.78, "c": 14.933}, "sites": [["Ni", "4i", 0, 0, 0.2499], ["Pt", "2a", 0, 0, 0], ["Pt", "4j", 0.5, 0, 0.3679], ["Cu", "2c", 0.5, 0.5, 0], ["Cu", "4j", 0.5, 0, 0.1304]], "relaxed_in": "r²SCAN", "starting_structure": "a calculated one from the Alexandria database"}, "ground_state": {"method": "r²SCAN", "program": "dft", "energy_above_hull_meV_per_atom": 42, "magnetic_order": "antiferromagnetic"}, "notes_on_the_results": {"notes": ["In the calculated order, spins are parallel out to 7.27 Å, and opposed in all of the Ni–Ni pairs at 7.47 Å and in none at 7.56 Å. The real crystal's pattern can be another.", "It isn't an altermagnet, since a translation takes one spin's atoms to the other's, which makes the two spins' bands the same at every k-point. None of the orders that were searched is one."]}}